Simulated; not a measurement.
{"formula": "PdAgZnIn", "space_group": "F-43m", "property": "relaxed structure and formation energy", "method": {"name": "r²SCAN", "program": "dft", "known_error": "On alloys and other crystals with few anions or none in our tests, it missed measured formation enthalpies by 0.05 eV per atom and volumes by 1.5% on average. Its competing phases and elements may have used any of our builds. Put on one zero, their energies agreed within 0.13 meV per atom in nine of ten, but about one magnetic run in fifty ended in another state."}, "notes": ["A learned potential took the relaxation's first steps, and DFT finished it. No distortion of lower symmetry was looked for, except any that an order of spins or orbitals brings, so the crystal may be unstable against one.", "The hull is built from a list of measured and predicted phases of these elements, in the same method. Most of those were relaxed by a learned potential and then loosely by DFT, which in a few left the potential's cell as it was.", "In our tests the cohesive energies of 22 transition metals missed by 0.4 eV per atom on average, and a compound carries its elements' errors in proportion.", "The states at the Fermi level are averaged over about 0.1 eV.", "The formation energy is relative to fcc Pd (ferromagnetic in r²SCAN, unlike the real metal; the moments lower that metal by about 10 meV per Pd atom), fcc Ag, hcp Zn and tetragonal In.", "Our list of phases has no other structure of this formula, so none was compared."], "values": {"formation_energy_eV_per_atom": -0.273, "energy_above_hull_meV_per_atom": 84, "cohesive_energy_eV_per_atom": 2.98, "band_gap_eV": 0.0, "states_at_fermi_level_per_eV_per_atom": 0.27, "unenhanced_sommerfeld_coefficient_mJ_per_K2_per_mol_of_atoms": 0.63, "density_g_per_cm3": 9.87, "volume_Å3_per_atom": 16.59, "magnetic_order": "none", "dimensions_of_bonding": 3, "is_polar": false, "nearest_neighbours_Å": {"Ag–Zn": 2.78, "Pd–In": 2.78, "Pd–Zn": 2.78}, "neighbours": {"Pd": "4 In at 2.78 Å, 4 Zn at 2.78 Å and 6 Ag at 3.21 Å", "Ag": "4 Zn at 2.78 Å, 4 In at 2.78 Å and 6 Pd at 3.21 Å", "Zn": "4 Pd at 2.78 Å, 4 Ag at 2.78 Å and 6 In at 3.21 Å", "In": "4 Pd at 2.78 Å, 4 Ag at 2.78 Å and 6 Zn at 3.21 Å"}, "lowest_mixture_of_other_formulas": [{"formula": "Pd2In3", "space_group": "P-3m1", "share_of_atoms": 0.357, "formation_energy_eV_per_atom": -0.556, "structure_is_from": "the Materials Project"}, {"formula": "Ag7In", "space_group": "Fm-3m", "share_of_atoms": 0.286, "formation_energy_eV_per_atom": -0.032, "structure_is_from": "Alexandria"}, {"formula": "PdZn3", "space_group": "I4/mmm", "share_of_atoms": 0.286, "formation_energy_eV_per_atom": -0.376, "structure_is_from": "the Materials Project"}, {"formula": "PdZn", "space_group": "P4/mmm", "share_of_atoms": 0.071, "formation_energy_eV_per_atom": -0.596, "structure_is_from": "the Materials Project"}], "energy_above_that_mixture_meV_per_atom": 84}, "structure": {"cell": {"a": 6.427}, "sites": [["Pd", "4a", 0, 0, 0], ["Ag", "4b", 0.5, 0.5, 0.5], ["Zn", "4c", 0.25, 0.25, 0.25], ["In", "4d", 0.75, 0.75, 0.75]], "relaxed_in": "r²SCAN", "before_relaxation": {"source": "a calculated one from the Alexandria database", "space_group": "F-43m", "cell": {"a": 6.502}, "sites": [["Pd", "4a", 0, 0, 0], ["Ag", "4b", 0.5, 0.5, 0.5], ["Zn", "4c", 0.25, 0.25, 0.25], ["In", "4d", 0.75, 0.75, 0.75]]}}, "notes_on_the_results": {"notes": ["No lower state came from starting with parallel spins."]}, "run_times": {"relaxation_and_ground_state": ["The learned potential PET-MAD, first guess at the structure, which DFT may not use (4 atoms): 11 s on 4 vCPUs (AMD EPYC).", "r²SCAN single point, 4 runs (4 atoms): from 7 s (8×8×8 k-mesh, light settings) to 11 s (8×8×8 k-mesh, spin-polarised, light settings) on 4 vCPUs (Intel Xeon), summing to 38 s.", "r²SCAN relaxation, 2 runs (4 atoms, 4 steps): 11 s (8×8×8 k-mesh) and 28 s (15×15×15 k-mesh) on 4 vCPUs (Intel Xeon).", "r²SCAN single point with band energies (4 atoms, 9×9×9 k-mesh, bands at 132 k-points): 24 s on 4 vCPUs (Intel Xeon).", "Together these used 7.5 vCPU-minutes."]}}